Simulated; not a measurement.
{"formula": "K2Pt(CN)4", "space_group": "Pccn", "property": "Bader charges", "method": {"name": "r²SCAN, with Bader's analysis of the density", "program": "our DFT code", "known_error": "In our tests on over 100 crystals, our DFT code's and VASP's mean charges of an element differed by 0.01 e in the median, and by about 0.3 e at most, in perchlorates, where our DFT code's match a calculation with all the electrons."}, "notes": ["A Bader charge is not an oxidation state: in a salt it's usually smaller, and in an alloy it also counts how the atoms share the space.", "Our own script averages the atoms' charges, and gives any maximum of the density on a bond between two like atoms of a non-metal or metalloid to those atoms.", "The values leave out spin–orbit coupling.", "The remaining notes are on the crystal's structure and ground state.", "The gap in r²SCAN is typically 20 to 30% too narrow, by our tests.", "With spin–orbit coupling a gap in r²SCAN is usually too narrow, so it needn't be nearer the real one than the gap without."], "caution": "The crystal's structure or ground state is in some doubt; see the notes after the results.", "values": {"mean_charges_e": {"K": 0.89, "Pt": 0.64, "C": 0.86, "N": -1.47}, "mean_basin_volumes_Å3": {"K": 21.3, "Pt": 20.6, "C": 11.5, "N": 23.6}}, "structure": {"cell": {"a": 9.079, "b": 13.689, "c": 7.017}, "sites": [["K", "8e", 0.1446, 0.6025, 0.2033], ["Pt", "4c", 0.25, 0.25, 0.4122], ["C", "8e", 0.0403, 0.2098, 0.9174], ["C", "8e", 0.1958, 0.1102, 0.4065], ["N", "8e", 0.0827, 0.6862, 0.5754], ["N", "8e", 0.165, 0.0278, 0.3973]], "relaxed_in": "r²SCAN", "starting_structure": "a measured one from the Crystallography Open Database"}, "ground_state": {"method": "r²SCAN", "program": "our DFT code", "energy_above_hull_meV_per_atom": 8, "magnetic_order": "none"}, "notes_on_the_results": {"notes": ["The basins leave out 7% of the cell, where the density is under 0.001 electrons per bohr³.", "The remaining notes are on the crystal's structure and ground state.", "The ground state's band edges weren't searched for again with spin–orbit coupling, so its gap with that may be too wide."]}, "run_times": {"this_property": ["Our DFT code, r²SCAN single point with Bader charges (44 atoms, 48 k-points): 30 s on 16 vCPUs (AMD EPYC)."]}}